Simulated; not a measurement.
{"formula": "CuAl2", "space_group": "I4/mcm", "property": "barrier to an atom's migration", "of": {"atom": "Al", "mechanism": "vacancy", "path": "the easiest"}, "method": {"name": "r²SCAN in a supercell, on paths from nudged elastic bands in the learned potential PET-MAD", "program": "The DFT code, with UPET 0.3.1 and ASE 3.30 for the paths", "known_error": "For vacancies in eight pure metals in our tests, plain r²SCAN missed measured barriers by 0.12 eV on average."}, "notes": ["The barrier is the least energy, above the lowest form of one isolated vacancy, at which the hops that were found join into an endless path. The energy to make the vacancy, its binding to other defects, and zero-point motion are left out.", "The supercell has 48 atoms and repeats every 9.6 Å, with the crystal's lattice held. The vacancy is neutral, since the crystal is a metal.", "The potential's own values, the neighbours at the saddle and the size corrections come from structures that the learned potential PET-MAD relaxed and DFT didn't. The potential was trained on r²SCAN.", "Each energy has its own size correction, for the strain between the defect and its periodic copies, which the potential finds in a cell of 288 atoms.", "The search follows a limited number of forms and hops, and can miss a lower path.", "Fixed settings of the search for hops, unless a run says otherwise: BFGS relaxes the defect's forms to 0.015 eV/Å or for 150 steps, whichever comes first. A band starts with 5 to 9 images between its ends, and has springs of 1 eV/Å² and the improved tangent. FIRE moves it to 0.3 eV/Å or for 25 steps, and then, with its top image climbing and looser limits for the others, to 0.04 eV/Å or for 80 steps. A band that passes a resting place is split there. A top image that hasn't settled is then moved on its own, by BFGS. A hop is given up if its ends relax to other places, if over 0.12 eV/Å is left on its top image, or if an atom jumps over 2.2 Å between images. In a larger cell BFGS relaxes each form and saddle to 0.01 eV/Å or for 110 steps, with a saddle kept from moving along its band. Any band still running 120 minutes into the search is stopped, and so is any relaxation at 180 minutes.", "Fixed settings of DFT's correction of a hop: it takes up to 10 quasi-Newton steps, which start from the potential's force constants and move no atom over 0.2 Å. They end once the next is predicted to change the energy by under 0.02 eV, or 0.06 after the last that is allowed, and that change is added. A saddle whose first forces reach 0.15 eV/Å (rms) is also tested by a step off it.", "The remaining notes are on the crystal's structure and ground state.", "A real form can lie above another if it is made at high pressure or temperature. DFT can also misrank two forms, as r²SCAN puts rutile above anatase, and hcp Co above bcc."], "structure": {"cell": {"a": 5.997, "c": 4.805}, "sites": [["Cu", "4a", 0, 0, 0.25], ["Al", "8h", 0.1593, 0.6593, 0]], "relaxed_in": "r²SCAN", "starting_structure": "a measured one from the Crystallography Open Database"}, "values": {"barrier_eV": 0.6, "path_crosses_the_crystal": "in the (1 −1 0) plane", "hops_calculated_in_DFT": [{"between": "two Al sites", "length_Å": 2.85, "saddle_above_the_lowest_form_eV": 0.6}], "neighbours_of_the_moving_atom": {"at_the_limiting_saddle": "2 Cu at 2.33 Å and 4 Al at 2.79 Å", "nearest_other_atom_there": "Cu at 3.17 Å", "nearest_Cu_there_had_they_not_moved": "2.12 Å", "nearest_Cu_when_it_is_on_its_lattice_site": "4 at 2.56 Å"}, "size_correction_in_the_barrier_eV": 0.0, "by_the_learned_potential_alone": {"barrier_eV": 0.52, "energies_along_the_limiting_hop_without_size_correction_eV": [0.0, 0.11, 0.37, 0.52, 0.39, 0.12, 0.0], "limiting_hop_bows_by_Å": 0.0}}, "ground_state": {"method": "r²SCAN", "program": "dft", "energy_above_hull_meV_per_atom": 52, "magnetic_order": "none"}, "notes_on_the_results": {"notes": ["For the vacancy and the saddle, DFT's energy is that of a structure which the potential relaxed and DFT didn't, since DFT's forces on it were already small. The path that was followed crosses the crystal along c. With other hops, which only the potential followed here and puts no higher than the limiting one, a path crosses the crystal in the (1 −1 0) plane. Only hops between Al's own sites were tried, though in an alloy a path through another element's may be lower.", "On the potential's vacancy and saddle, r²SCAN found forces of 0.04 eV/Å (rms), so small that the energy to be gained by relaxing was only estimated.", "No barrier is given for all three directions, since the lowest path that was found between Al's own sites needs a hop of 3.19 Å, while Cu's lie 2.56 Å from them, so that a cycle of jumps through those, which isn't tried, may be lower.", "In the supercell the potential has 0.52 eV for the saddle that limits its own easiest path, and on the same structures, with no atom moved, a second potential, PET-OMat, has 0.50 eV.", "The remaining notes are on the crystal's structure and ground state.", "The crystal lies 52 meV per atom above another structure of this formula, one from the Materials Project in space group Fm-3m."]}, "run_times": {"this_property": ["The learned potential PET-MAD, relaxations and nudged elastic bands for a vacancy's hops (47 atoms, at least 4 paths, minima and saddles relaxed again with 287 atoms): 1.7 min on 16 vCPUs (AMD EPYC).", "The learned potential PET-MAD, finite-difference Hessian to precondition DFT's steps, 2 runs (47 atoms): 36 to 38 s each on 4 vCPUs (AMD EPYC).", "r²SCAN single point, 2 runs (47 atoms, 96 k-points): 71 to 83 s each on 16 vCPUs (Intel Xeon).", "Together these used 74 vCPU-minutes."]}}